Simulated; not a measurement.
{"what": "Decomposition of cyclo[C(CH3)CH2CH2CHCHCH] in the gas", "formula": "C7H10", "about": "The first step by which one uncharged molecule falls into two, in the gas, which competes with atomic layer deposition. Routes of several steps, chains of radicals, reactions between molecules and those on surfaces weren't searched, and any of them can be far faster. The molecule is a precursor, a co-reactant or a possible by-product of a cycle that deposits a conductor, and may never have been made. Formulas show which atoms are joined, and no multiple bonds.", "method": {"program": "The DFT code, in Gaussian basis sets, with all electrons and scalar relativity (X2C), but for the values that are marked as in plane waves.", "search": "The learned potential OrbMol-v2 searched each species' shapes, conformers and spins. It also ranked the breaking of every bond outside a ring, and the usual eliminations, in which an atom or group moves through a ring of up to six to another that then leaves. It sought the saddles of up to six with low products. DFT followed the loss of each ligand from a metal, and what the potential found likeliest of the rest. Retro-ene steps, those that break two bonds of a ring, and most within one alkyl group weren't searched.", "structures": "The lowest few forms of each low spin, and the saddles, were relaxed in PBE0-D3(BJ), which also gave the harmonic vibrations. That used x2c-TZVPPall on C and H, and the energies' basis on other atoms.", "energies": "Single points on those structures, each with a search for lower electronic states, in x2c-TZVPPall (quadruple zeta from K on) with added diffuse functions, and with no counterpoise correction. Open shells are unrestricted, and so is a singlet where that lowers it. Each species has the spin that is lowest in ωB97M-V, which is the main method, and a saddle has the molecule's. ωB97M(2) is a double hybrid, which can fail badly for a partly filled d shell.", "CCSD(T)": "On restricted Hartree–Fock orbitals, in x2c-TZVPPall, plus MP2's change on going to x2c-QZVPPall with added diffuse functions. Hf to Hg instead have cc-pwCVTZ-PP and cc-pwCVQZ-PP, with core potentials. The valence is correlated, with any shells just under it. It isn't extrapolated to a complete basis.", "plane_waves": "Four functionals that are used on metals' surfaces are shown for comparison, and enter no rate. They are PAW single points on the same structures and spins, with 10 Å or more between periodic images, and cutoffs centred on 510 or 570 eV. RPBE has no dispersion, and optB88-vdW is close kin to rev-vdW-DF2, so their agreement shows little.", "thermal_terms": "An ideal gas of rigid rotors with unscaled harmonic vibrations, in one conformer. The entropy of modes under about 100 cm⁻¹ is damped by Grimme's formula. All the methods share these terms, and the spin–orbit shift.", "charges_and_bond_orders": "Intrinsic charges come from the DFT code's own form of intrinsic atomic orbitals, and bond orders are Wiberg–Mayer indices in similar orbitals.", "rates": "A channel with a saddle has transition-state theory's rate, with no tunnelling. One without is a rough ceiling, as no path was calculated: the equilibrium constant, times the rate at which its products would rejoin at every collision of hard spheres 5 Å across. That ceiling and kT/h cap every channel. A barrier to rejoining, a change of spin or the need to line up can make the real rate lower by powers of ten. Each is then slowed to 100 Pa of N2 by Lindemann and Hinshelwood's formula, with strong collisions and harmonic states. They're forward rates alone, and an error of 10 kJ/mol changes one 8-fold at 300 °C. The shared entropies' error can be tenfold too, and isn't in the spread."}, "check_against_measurements": "On 36 measured main-group bond enthalpies (nearly all to H, halogens or alkyls, and none of them to Ga or In), ωB97M-V is off by a mean of 10 kJ/mol (3.1%), and passes the marks that were set beforehand. Against 5 measured rates of silanes' and aluminium alkyls' eliminations at high pressure, the rates were off by a mean factor of 18.1 in ωB97M-V, 19.8 in PBE0-D3(BJ) and 86.0 in r²SCAN-D4. As free-energy barriers, in ωB97M-V, 8 differences between them of over 0.2 eV (0.68 on average) were 29% off, and 100% had the right sign. So ωB97M-V missed our pass mark (tenfold, with differences under 50% off and 85% right in sign). No transition metal's rate was checked, nor the slowing at low pressure.", "searched": {"starts_of_the_molecule": 16, "channels_ranked_by_the_learned_potential": 15, "saddles_sought": 2, "saddles_that_it_found": 2}, "doubts": ["A molecule with a ring or a multiple bond often falls apart fastest by a shift of hydrogen, a retro-ene step or its ring's opening, which the total lacks.", "Some of these results are doubtful; see the notes after them."], "channels": [{"reaction": "cyclo[C(CH3)CH2CH2CHCHCH] → cyclo[C(CH3)CH2CHCHCHCH] + H", "how": "a covalent bond breaks", "products_less_the_molecule": {"enthalpy_at_298_K_kJ_per_mol": {"ωB97M-V": 311.6, "PBE0-D3(BJ)": 293.2, "r²SCAN-D4": 284.0, "ωB97M(2)": 316.1, "CCSD(T)": 316.9}, "agreement": "They agree on its sign, and span 33 kJ/mol, or 11% of ωB97M-V's.", "the_same_in_plane_waves": {"rev-vdW-DF2": 301.1, "r²SCAN+rVV10": 284.3, "optB88-vdW": 298.1, "RPBE": 279.3}, "PBE0-D3(BJ)_entropy_at_298_K_and_1_bar_J_per_mol_K": 113}, "ceiling_on_the_forward_rate_at_300_°C": {"log10_per_s_in_100_Pa_of_N2": {"ωB97M-V": -11.8, "PBE0-D3(BJ)": -10.1, "r²SCAN-D4": -9.3, "ωB97M(2)": -12.2, "CCSD(T)": -12.3}, "in_ωB97M-V": {"at_high_pressure": {"log10_per_s": -11.8, "Arrhenius_energy_kJ_per_mol": 314, "log10_of_the_prefactor_per_s": 16.8}, "log10_of_the_share_of_10_Pa_of_this_reactant_that_this_step_alone_would_split_at_equilibrium": -9.2}}}, {"reaction": "cyclo[C(CH3)CH2CH2CHCHCH] → cyclo[C(CH3)CHCH2CHCHCH] + H", "how": "a covalent bond breaks", "products_less_the_molecule": {"enthalpy_at_298_K_kJ_per_mol": {"ωB97M-V": 317.5, "PBE0-D3(BJ)": 299.6, "r²SCAN-D4": 290.9, "ωB97M(2)": 321.7, "CCSD(T)": 322.3}, "agreement": "They agree on its sign, and span 31 kJ/mol, or 10% of ωB97M-V's.", "the_same_in_plane_waves": {"rev-vdW-DF2": 308.1, "r²SCAN+rVV10": 291.3, "optB88-vdW": 304.9, "RPBE": 285.6}, "PBE0-D3(BJ)_entropy_at_298_K_and_1_bar_J_per_mol_K": 116}, "ceiling_on_the_forward_rate_at_300_°C": {"log10_per_s_in_100_Pa_of_N2": {"ωB97M-V": -12.2, "PBE0-D3(BJ)": -10.6, "r²SCAN-D4": -9.8, "ωB97M(2)": -12.6, "CCSD(T)": -12.7}, "in_ωB97M-V": {"at_high_pressure": {"log10_per_s": -12.2, "Arrhenius_energy_kJ_per_mol": 319, "log10_of_the_prefactor_per_s": 16.9}, "log10_of_the_share_of_10_Pa_of_this_reactant_that_this_step_alone_would_split_at_equilibrium": -9.4}}}, {"reaction": "cyclo[C(CH3)CH2CH2CHCHCH] → cyclo[C(CH2)CH2CHCHCHCH] + H2", "how": "an elimination", "products_less_the_molecule": {"enthalpy_at_298_K_kJ_per_mol": {"ωB97M-V": 122.2, "PBE0-D3(BJ)": 128.3, "r²SCAN-D4": 113.9, "ωB97M(2)": 122.2, "CCSD(T)": 115.2}, "agreement": "They agree on its sign, and span 14 kJ/mol, or 12% of ωB97M-V's.", "the_same_in_plane_waves": {"rev-vdW-DF2": 100.7, "r²SCAN+rVV10": 115.1, "optB88-vdW": 96.7, "RPBE": 92.8}, "PBE0-D3(BJ)_entropy_at_298_K_and_1_bar_J_per_mol_K": 120}, "saddle": "The learned potential found a saddle, but neither PBE0-D3(BJ) nor ωB97M-V gave one from it that joins these. It has no rate."}], "these_channels_together": {"conditions": "10 Pa of the vapour in 100 Pa of N2. In ωB97M-V at 300 °C the fastest is cyclo[C(CH3)CH2CH2CHCHCH] → cyclo[C(CH3)CH2CHCHCHCH] + H, which has only a ceiling. It's for single molecules, with no oligomer counted.", "fastest_of_them_at_300_°C": "the same in every method", "log10_of_the_ceiling_on_the_forward_rate_per_s": {"100 °C": {"ωB97M-V": -27.0, "PBE0-D3(BJ)": -24.4, "r²SCAN-D4": -23.1, "ωB97M(2)": -27.6, "CCSD(T)": -27.7}, "200 °C": {"ωB97M-V": -17.7, "PBE0-D3(BJ)": -15.7, "r²SCAN-D4": -14.7, "ωB97M(2)": -18.2, "CCSD(T)": -18.3}, "300 °C": {"ωB97M-V": -11.7, "PBE0-D3(BJ)": -10.0, "r²SCAN-D4": -9.2, "ωB97M(2)": -12.1, "CCSD(T)": -12.1}, "400 °C": {"ωB97M-V": -7.4, "PBE0-D3(BJ)": -6.0, "r²SCAN-D4": -5.3, "ωB97M(2)": -7.7, "CCSD(T)": -7.8}}, "spread_across_methods_in_powers_of_ten": {"100 °C": 4.6, "200 °C": 3.6, "300 °C": 3.0, "400 °C": 2.5}, "°C_at_which_the_ceiling_on_the_forward_rate_reaches_0.01_per_s": {"ωB97M-V": 590, "PBE0-D3(BJ)": 540, "r²SCAN-D4": 515, "ωB97M(2)": 600, "CCSD(T)": 600}, "°C_at_which_cyclo[C(CH3)CH2CH2CHCHCH] → cyclo[C(CH3)CH2CHCHCHCH] + H_alone_would_split_1%_of_10_Pa_of_its_reactant_at_equilibrium": {"ωB97M-V": "over 800", "PBE0-D3(BJ)": 795, "r²SCAN-D4": 760, "ωB97M(2)": "over 800", "CCSD(T)": "over 800"}}, "species": [{"species": "cyclo[C(CH3)CH2CH2CHCHCH]", "spin_in_ωB97M-V": "singlet", "in_PBE0-D3(BJ)": {"bond_lengths_Å": {"C–H": [1.08, 1.09, 1.1], "C–C": [1.33, 1.34, 1.46, 1.49, 1.5, 1.52]}, "dipole_moment_D": 0.73, "highest_filled_level_eV": -5.91, "orbital_gap_eV": 5.31, "zero_point_energy_kJ_per_mol": 394.9, "entropy_at_298_K_J_per_mol_K": 339, "atoms_Å": "C 0.000 0.000 0.000; H -0.461 -0.886 0.451; H -0.514 0.164 -0.952; H -0.195 0.855 0.648; C 1.458 -0.214 -0.209; C 2.403 0.556 0.343; H 2.121 1.398 0.966; C 3.817 0.265 0.157; H 4.539 0.766 0.793; C 4.223 -0.579 -0.794; H 5.278 -0.769 -0.956; C 3.217 -1.212 -1.706; H 3.586 -2.161 -2.099; H 3.077 -0.554 -2.577; C 1.882 -1.418 -1.004; H 1.111 -1.685 -1.731; H 1.955 -2.270 -0.311"}}, {"species": "cyclo[C(CH3)CH2CHCHCHCH]", "spin_in_ωB97M-V": "doublet", "in_PBE0-D3(BJ)": {"bond_lengths_Å": {"C–H": [1.08, 1.09, 1.1], "C–C": [1.36, 1.41, 1.49, 1.5]}, "atoms_Å": "C 0.000 0.000 0.000; H -0.473 -0.939 0.286; H 1.079 -0.095 0.168; H -0.349 0.782 0.684; C -0.292 0.356 -1.414; C -1.061 -0.421 -2.225; H -1.480 -1.339 -1.825; C -1.332 -0.073 -3.564; H -1.948 -0.717 -4.177; C -0.795 1.116 -4.098; H -1.006 1.377 -5.129; C -0.019 1.936 -3.345; H 0.386 2.847 -3.769; C 0.304 1.628 -1.925; H 1.399 1.600 -1.782; H -0.007 2.464 -1.274"}}, {"species": "H", "spin_in_ωB97M-V": "doublet"}, {"species": "cyclo[C(CH3)CHCH2CHCHCH]", "spin_in_ωB97M-V": "doublet", "in_PBE0-D3(BJ)": {"bond_lengths_Å": {"C–H": [1.08, 1.09, 1.1], "C–C": [1.36, 1.41, 1.42, 1.49, 1.5]}, "atoms_Å": "C 0.000 0.000 0.000; H 0.914 0.448 -0.390; H 0.118 -0.131 1.079; H -0.102 -0.997 -0.435; C -1.198 0.844 -0.309; C -2.477 0.408 0.127; H -2.566 -0.523 0.674; C -3.624 1.177 -0.145; H -4.588 0.822 0.199; C -3.548 2.349 -0.828; H -4.443 2.925 -1.028; C -2.249 2.880 -1.322; H -2.300 3.045 -2.411; H -2.083 3.896 -0.925; C -1.084 2.011 -0.994; H -0.105 2.341 -1.327"}}, {"species": "cyclo[C(CH2)CH2CHCHCHCH]", "spin_in_ωB97M-V": "singlet", "in_PBE0-D3(BJ)": {"bond_lengths_Å": {"C–H": [1.08, 1.09, 1.1], "C–C": [1.33, 1.34, 1.45, 1.5, 1.51]}, "atoms_Å": "C 0.000 0.000 0.000; H -0.422 0.957 0.281; H -0.686 -0.829 -0.122; C 1.314 -0.161 -0.189; C 1.864 -1.432 -0.625; H 1.207 -2.295 -0.624; C 3.120 -1.531 -1.087; H 3.494 -2.485 -1.441; C 3.982 -0.366 -1.178; H 4.944 -0.466 -1.666; C 3.598 0.807 -0.673; H 4.245 1.674 -0.733; C 2.300 0.955 0.055; H 2.531 0.978 1.131; H 1.841 1.922 -0.159"}}, {"species": "H2", "spin_in_ωB97M-V": "singlet", "in_PBE0-D3(BJ)": {"bond_lengths_Å": {"H–H": [0.74]}, "atoms_Å": "H 0.000 0.000 0.000; H -0.017 0.678 -0.309"}}], "relaxed_again_in_plane_waves": {"method": "From the same search, relaxed in rev-vdW-DF2 with the spin held, and with vibrations by finite differences. Its entropy is harmonic, at 1 bar, with softer modes raised to 50 cm⁻¹.", "species": [{"species": "cyclo[C(CH3)CH2CH2CHCHCH]", "in_rev-vdW-DF2": {"spin": "singlet", "entropy_at_298_K_J_per_mol_K": 336, "wavenumbers_cm⁻¹_(imaginary_as_negative)": "146 182 224 326 374 484 496 512 678 731 748 842 873 929 944 973 976 1023 1035 1058 1139 1145 1170 1229 1291 1312 1349 1362 1383 1412 1421 1424 1437 1590 1653 2857 2872 2914 2955 2964 2975 3017 3057 3069 3088"}}]}, "notes_on_the_results": {"doubts": ["The total lacks cyclo[C(CH3)CH2CH2CHCHCH] → cyclo[C(CH2)CH2CHCHCHCH] + H2, which has no rate but may be faster."]}, "run_times": ["search over shapes, conformers and spins, with the learned potential OrbMol-v2, 5 runs (2 to 17 atoms): 13 to 34 s each on 4 vCPUs (AMD EPYC).", "rev-vdW-DF2 relaxations and vibrations in plane waves, in the DFT code (17 atoms): 837 s on 8 vCPUs (AMD EPYC).", "single points in four functionals in plane waves, in the DFT code, 7 runs (1 to 17 atoms): 44 to 194 s each on 8 vCPUs (AMD EPYC).", "PBE0-D3(BJ) relaxations and vibrations, in the DFT code, 3 runs (16 to 17 atoms): 46 to 76 s each on 8 vCPUs (AMD EPYC).", "single points in four functionals, with PBE0's charges and bond orders, in the DFT code, 3 runs (16 to 17 atoms): 47 to 52 s each on 8 vCPUs (AMD EPYC).", "survey of the ways to fall apart, with the learned potential OrbMol-v2 (17 atoms): 52 s on 4 vCPUs (AMD EPYC).", "CCSD(T) in a triple-zeta basis, and MP2 in a quadruple-zeta one, in the DFT code, 4 runs (15 to 17 atoms): 71 to 489 s each on 16 vCPUs (AMD EPYC).", "PBE0-D3(BJ) relaxations and vibrations, in the DFT code, 3 runs (1 to 15 atoms): 3 to 90 s each on 4 vCPUs (AMD EPYC).", "single points in four functionals, with PBE0's charges and bond orders, in the DFT code, 3 runs (1 to 15 atoms): 4 to 108 s each on 4 vCPUs (AMD EPYC).", "CCSD(T) in a triple-zeta basis, and MP2 in a quadruple-zeta one, in the DFT code, 2 runs (1 to 2 atoms): 2 to 3 s each on 4 vCPUs (AMD EPYC).", "search for a saddle point, with the learned potential OrbMol-v2, 2 runs (17 atoms): 129 to 136 s each on 4 vCPUs (AMD EPYC, Intel Xeon).", "PBE0-D3(BJ) saddle search and vibrations, in the DFT code (17 atoms): 91 s on 8 vCPUs (AMD EPYC).", "ωB97M-V saddle search, relaxations and vibrations, in the DFT code (17 atoms): 140 s on 8 vCPUs (AMD EPYC)."]}